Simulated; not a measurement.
{"formula": "La3CuN", "space_group": "P4/mbm", "property": "plasma frequency and Fermi velocity", "method": {"name": "r²SCAN+rVV10", "program": "The DFT code and BoltzTraP2 26.3.1", "known_error": "In our tests on 28 metals, its plasma frequencies missed the measured ones by 13% in the median and were mostly too high, most of all in the magnets Fe and FeSn, at 1.7 and 2.6 times the measured."}, "notes": ["BoltzTraP2 interpolated the bands from 100 irreducible k-points. The sums over the Fermi surface are at 300 K, without spin–orbit coupling. The plasma frequency is Drude's, unscreened. All electrons are taken to have one mean free path λ, which isn't calculated. Correlations that make electrons heavier are left out."], "caution": "The crystal's structure or ground state is in some doubt; see the notes after the results.", "values": {"plasma_frequency_eV": 3.17, "rms_fermi_velocity_1e5_m_per_s": 3.63, "resistivity_times_mean_free_path_1e-16_ohm_m2": 18.7, "lowest_plasma_frequency_eV": 2.63, "highest_plasma_frequency_eV": 4.03, "resistivity_times_mean_free_path_along_best_axis_1e-16_ohm_m2": 11.6, "resistivity_times_mean_free_path_along_worst_axis_1e-16_ohm_m2": 26.9}, "structure": {"cell": {"a": 6.954, "c": 5.097}, "sites": [["La", "2a", 0, 0, 0], ["La", "4h", 0.1823, 0.6823, 0.5], ["Cu", "2d", 0, 0.5, 0], ["N", "2b", 0, 0, 0.5]], "relaxed_in": "r²SCAN+rVV10", "starting_structure": "a calculated one from the Alexandria database"}, "ground_state": {"method": "r²SCAN+rVV10", "program": "dft", "energy_above_hull_meV_per_atom": 75, "magnetic_order": "none"}, "notes_on_the_results": {"notes": ["The plasma frequency is 2.63 eV in the ab plane and 4.03 along c, with a root mean square of 3.17. On their own k-mesh, these sums have 0.72 states per eV and atom at the Fermi level.", "The resistivity times λ is 26.9 × 10⁻¹⁶ Ω m² in the ab plane and 11.6 along c, with a harmonic mean of 18.7.", "The remaining notes are on the crystal's structure and ground state.", "The crystal lies 75 meV per atom above another structure of this formula, one built by analogy with a form of La₃ZnN, in space group Pnma."]}, "run_times": {"this_property": ["r²SCAN+rVV10 single point with band energies, 3 runs (10 atoms, 180 k-points): from 14 s (bands at 42 k-points) to 50 s (bands at 320 k-points) on 16 vCPUs (Intel Xeon), summing to 80 s.", "BoltzTraP2, band interpolation and Boltzmann transport, 2 runs (10 atoms, 9 bands): 4 s (42 irreducible k-points) and 4 s (100 irreducible k-points) on 4 vCPUs (Intel Xeon).", "Together these used 22 vCPU-minutes."]}}